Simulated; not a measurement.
{"formula": "Hf2VAuN", "space_group": "P4/mmm", "property": "magnetic ground state among collinear orders", "method": {"name": "r²SCAN", "program": "dft", "known_error": "On metals of V to Ni other than oxides and halides in our tests, it told rightly whether a magnet has a net moment or is an antiferromagnet in 82 of 96, made strong magnets' net moments 14% too large on average, and gave moments to 13 of 22 that have no magnetic order. Its competing phases and elements may have used any of our builds. Put on one zero, their energies agreed within 0.13 meV per atom in nine of ten, but about one magnetic run in fifty ended in another state."}, "notes": ["The moments are spins alone, and a site's is that within a sphere whose radius is about 0.4 of its atom's shortest bond.", "The values with spin–orbit coupling rest on a further run, with no atom moved and the spins started along c. All the others leave it out.", "Plain r²SCAN's moments in the antiferromagnetic metals that we tested were about right where the measured ones are large, but 1 to 2 μB too high where those are about 2 μB or less. Plain r²SCAN also gives moments, small or large, to many metals that have no magnetic order."], "caution": "Some of these results are doubtful; see the notes after them.", "structure": {"cell": {"a": 4.385, "c": 4.05}, "sites": [["Hf", "2e", 0, 0.5, 0.5], ["V", "1a", 0, 0, 0], ["Au", "1c", 0.5, 0.5, 0], ["N", "1b", 0, 0, 0.5]], "relaxed_in": "r²SCAN", "starting_structure": "a calculated one from the Alexandria database"}, "values": {"magnetic_order": "antiferromagnetic", "kind_of_order_is_decided_in_this_method": true, "net_moment_μB_per_formula_unit": 0.0, "site_moments_μB": {"V": [1.55, -1.55]}, "with_spin_orbit": {"sizes_of_spin_moments_μB": {"V": 1.55}}, "without_it_on_the_same_k_points": {"sizes_of_spin_moments_μB": {"V": 1.54}}, "list_of_orders": [{"order": "the ground state's order (spins opposed in all of the V–V pairs at 4.07 Å and none at 4.37 Å)", "energy_meV_per_magnetic_atom": -211}, {"order": "spins opposed in all of the V–V pairs at 4.07 Å and half at 4.37 Å", "energy_meV_per_magnetic_atom": -186}, {"order": "spins opposed in all of the V–V pairs at 4.07 Å and all at 4.37 Å", "energy_meV_per_magnetic_atom": -103}, {"order": "parallel spins", "energy_meV_per_magnetic_atom": 0}]}, "ground_state": {"method": "r²SCAN", "program": "dft", "energy_above_hull_meV_per_atom": 32}, "notes_on_the_results": {"notes": ["By their coarse meshes of k-points, the list's energies can be several meV off.", "Spins are opposed in all of the V–V pairs at 4.05 Å and in none at 4.39 Å. The spins form alternating (001) layers, 4.0 Å apart. The pairs that N bridges at over 140° are V–N–V at 4.05 Å (180°), all opposed.", "This is the lowest state found from seven collinear starts. The list's distances and energies, per V, are from rougher runs with fewer k-points, on the structure relaxed from parallel spins. With the two compared states relaxed and with the full k-points, this state lies 213 meV per V below parallel spins. The list leaves out further states, from +20 up."]}}